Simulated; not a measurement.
{"formula": "Ag2O3", "space_group": "Fdd2", "property": "Seebeck coefficient against doping and temperature", "of": {"carriers": "holes"}, "method": {"name": "Boltzmann equation at a constant relaxation time, on HSE06's bands with spin–orbit coupling", "program": "The DFT code and BoltzTraP2 26.3.1", "known_error": "In our tests on 16 doped crystals with gaps under 1 eV in r²SCAN, it missed 66 measured coefficients by 20 μV/K in the median, and nine in ten by under 70. Our tests had bands that were fitted to HSE06's levels at fewer k-points."}, "notes": ["Each mass is that of one parabolic band with as many holes and the same conductivity or Seebeck coefficient.", "The values without an axis are for grains of all orientations side by side.", "While one sign of carrier conducts, the coefficient depends on how the relaxation time changes with energy, and not on its length. The second set of values has scattering in proportion to the density of states, which in doped crystals missed measurements by more, nearly always falling short, and sometimes had the wrong sign.", "Doping only moves the Fermi level in the static crystal's bands, which is crude at 10²¹ per cm³. Phonon drag and polarons are left out, and whether the crystal can be so doped or so heated isn't calculated.", "The remaining notes are on the crystal's structure and ground state.", "In our tests on oxides and fluorides of Cu or Ag that is beyond divalent, the gap in r²SCAN was typically 45 to 65% narrower than HSE06's, which may itself be too wide."], "caution": "Some of these results are doubtful; see the notes after them.", "values": {"net_doping_per_cm3": [1e+18, 1e+19, 1e+20, 1e+21], "seebeck_coefficient_microvolt_per_K": {"300 K": [607, 410, 230, 107], "600 K": [761, 562, 368, 193], "900 K": [832, 636, 438, 248]}, "seebeck_coefficient_with_scattering_by_density_of_states_microvolt_per_K": {"300 K": [511, 315, 131, -2], "600 K": [646, 448, 253, 76], "900 K": [724, 530, 332, 143]}, "seebeck_coefficient_by_axis_microvolt_per_K": {"a": {"300 K": [609, 413, 234, 111], "600 K": [762, 564, 369, 192], "900 K": [831, 634, 437, 246]}, "b": {"300 K": [613, 416, 237, 123], "600 K": [776, 578, 383, 208], "900 K": [843, 647, 449, 258]}, "c": {"300 K": [602, 405, 222, 95], "600 K": [751, 553, 358, 185], "900 K": [827, 631, 434, 244]}}, "conductivity_over_relaxation_time_1e18_per_ohm_m_s": {"300 K": [0.014, 0.14, 1.3, 9.0], "600 K": [0.0071, 0.071, 0.69, 5.6], "900 K": [0.0043, 0.043, 0.42, 3.8]}, "conductivity_over_relaxation_time_by_axis_1e18_per_ohm_m_s": {"a": {"300 K": [0.017, 0.17, 1.6, 11], "600 K": [0.0086, 0.086, 0.84, 6.9], "900 K": [0.0052, 0.052, 0.51, 4.6]}, "b": {"300 K": [0.0077, 0.077, 0.73, 5.3], "600 K": [0.0042, 0.042, 0.41, 3.5], "900 K": [0.0027, 0.027, 0.27, 2.5]}, "c": {"300 K": [0.018, 0.18, 1.7, 11], "600 K": [0.0084, 0.084, 0.81, 6.4], "900 K": [0.0049, 0.049, 0.48, 4.3]}}, "undoped_seebeck_coefficient_microvolt_per_K": {"900 K": -752}, "undoped_seebeck_coefficient_with_scattering_by_density_of_states_microvolt_per_K": {"900 K": -884}, "undoped_seebeck_coefficient_by_axis_microvolt_per_K": {"a": {"900 K": -755}, "b": {"900 K": -760}, "c": {"900 K": -742}}, "undoped_conductivity_over_relaxation_time_1e18_per_ohm_m_s": {"900 K": 0.00034}, "undoped_conductivity_over_relaxation_time_by_axis_1e18_per_ohm_m_s": {"a": {"900 K": 0.00042}, "b": {"900 K": 0.00023}, "c": {"900 K": 0.00038}}, "undoped_carriers_of_each_sign_per_cm3": {"900 K": 1.2e+16}, "fermi_level_below_the_valence_band_top_eV": {"300 K": [-0.11, -0.05, 0.02, 0.11], "600 K": [-0.32, -0.2, -0.08, 0.05], "900 K": [-0.57, -0.39, -0.21, -0.02]}, "conductivity_mass_in_electron_masses": {"300 K": [2.0, 2.0, 2.1, 3.1], "600 K": [4.0, 4.0, 4.1, 5.0], "900 K": [6.6, 6.6, 6.7, 7.4]}, "seebeck_mass_in_electron_masses": {"300 K": [2.4, 2.4, 2.7, 3.9], "600 K": [4.0, 4.0, 4.0, 4.5], "900 K": [4.7, 4.7, 4.7, 4.8]}, "highest_power_factor_over_relaxation_time_1e10_W_per_m_K2_s": {"300 K": 10, "600 K": 21, "900 K": 23}, "doping_at_that_power_factor_per_cm3": {"300 K": 9e+20, "600 K": 1e+21, "900 K": 1e+21}, "seebeck_coefficient_at_that_power_factor_microvolt_per_K": {"300 K": 110, "600 K": 193, "900 K": 248}, "gap_of_these_bands_eV": 1.71}, "structure": {"cell": {"a": 10.495, "b": 12.902, "c": 3.695}, "sites": [["Ag", "16b", 0.1175, 0.2035, 0], ["O", "8a", 0, 0, 0.0864], ["O", "16b", 0.0173, 0.3323, 0.1199]], "relaxed_in": "r²SCAN", "starting_structure": "a measured one from the Crystallography Open Database"}, "ground_state": {"method": "r²SCAN", "program": "dft", "energy_above_hull_meV_per_atom": 86, "magnetic_order": "none"}, "notes_on_the_results": {"notes": ["HSE06's levels were calculated at every k-point. A rough fit to them, from r²SCAN's bands, served only to choose the first of those k-points.", "The bands have a gap of 1.71 eV, against a gap of 0.71 eV in r²SCAN with spin–orbit coupling.", "Within 0.3 eV of their top, the valence bands have maxima at a point near k = (0.43, 0, 0) (2 valleys, with one spin), at a point near k = (0.44, 0, 0) (2 valleys, with one spin, 0.05 eV lower), at a point near k = (0, 0, 0.35) (2 valleys, 0.14 eV lower), at a point near k = (0.67, 0, 0.09) (4 valleys, with one spin, 0.20 eV lower) and further off at other points. Here k is in the reciprocal axes of the conventional cell. Valleys with a barrier of under 15 meV between them count as one. Where the coupling parts the spins, a valley that is named for a point may lie beside it. Where two bands cross, the interpolation can make the crossing look like a valley.", "The sums count the calculated bands' states within 1.2 eV of the band edges, with BoltzTraP2's limit on the Fermi function's argument (fd._FD_XMAX) set to 60. For the second set, our script finds the mean squared velocity at each energy in bins of 0.005 meV, on up to eight randomly shifted k-meshes.", "BoltzTraP2 interpolated the bands from 186 k-points that symmetry leaves distinct, and misses further points near the edges by about 1 meV. As a check, the sums were repeated with those further points in the interpolation, with other random shifts. That changes the given tables of Seebeck coefficients and conductivities by 2% or less, with a coefficient's size taken as at least 86 μV/K and at most 500.", "The undoped values hang on the gap, and the coefficient above all on the assumption that electrons and holes have the same relaxation time. At 900 K they hold only for a perfect crystal, since a real one's defects can outnumber so few carriers. At 300 and 600 K so few carriers cross the gap that they aren't given.", "The highest power factor is sought among the dopings of 10¹⁷ to 10²¹ per cm³ that give the coefficient the carriers' own sign, and leave the Fermi level within 0.5 eV of the gap. At 600 and 900 K it is still rising at one of those limits."]}, "run_times": {"this_property": ["r²SCAN+SOC single point with band energies, 6 runs (10 atoms, 192 k-points): from 12 s (bands at 12 k-points) to 26 s (bands at 74 k-points) on 16 vCPUs (AMD EPYC), summing to 2.0 min.", "Gaussian-process model of a hybrid's correction to the bands, 4 runs: 1 to 3 s each on 4 vCPUs, summing to 10 s.", "HSE06+SOC single point with band energies, 6 runs (10 atoms, 45 k-points, light settings): from 96 s (bands at 12 k-points) to 11 min (bands at 92 k-points) on 16 vCPUs, summing to 33 min.", "BoltzTraP2, band interpolation and Boltzmann transport, 2 runs (10 atoms, 20 bands): 21 s (226 irreducible k-points) and 23 s (186 irreducible k-points) on 4 vCPUs (AMD EPYC).", "BoltzTraP2, band interpolation and search for valleys (10 atoms, 20 bands, 186 irreducible k-points): 4 s on 4 vCPUs (AMD EPYC).", "Together these used 9.3 vCPU-hours."]}}